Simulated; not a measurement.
{"material": "Ge/MgS₀.₉₃₇₅Se₀.₀₆₂₅ on GaAs(110)", "family": "junctions between semiconductors of different families", "design": {"substrate": "GaAs", "face": "110", "first": "Ge", "second": "MgS0.9375Se0.0625"}, "junction": "Ge/MgS₀.₉₃₇₅Se₀.₀₆₂₅ on GaAs(110)", "substrate": "GaAs", "face": "110", "method": "VASP. Each layer is strained to the substrate's lattice and relaxed in r²SCAN+rVV10. Its band edges are HSE06's, plus the shift that spin–orbit coupling gives the valence edge in r²SCAN. A superlattice of the two, relaxed in r²SCAN, lines them up. An alloy's conduction edge is the centre of its lowest unfolded valley. Its valence edge comes from the centre of its cell's three top levels, split again by the standard three-band formula, with its parents' calculated splitting under this strain and the cell's own strength of spin–orbit coupling.", "check_against_measurements": {"summary": "Against 14 measured junctions between families, the barrier for holes missed by 0.38 eV on average and by up to 0.75. Ten have germanium or its tin alloy as one side, six of them from one laboratory, and all ten steps came out too large in size. Only two join a III–V to a II–VI, and both came out about 0.2 eV too small. The other two, with silicon and copper chloride, came out 0.6 eV too small, and silicon-rich layers were left out of these rules after that was seen. Ten were measured on (001), where the offset depends on the interface's make-up, and all were calculated on (110). Barriers for electrons missed by 0.34 on average, their changes were no better than predicting none, and the gaps weren't scored.", "properties": {"barrier for holes": {"bar": "missed, with values 0.38 eV off on average against a bar of 0.34, though its error in a change is 0.17 where predicting no change has 0.49", "least_change_taken_as_resolved": "0.65 eV"}}, "failed": {"barrier for electrons": "an error in a change of 0.34 eV, against a bar of 0.17 and 0.33 for predicting no change"}}, "limits": "The atoms are at rest and the interfaces abrupt. Each layer is taken as coherent and uniform, whether or not it could be grown so. This method's gaps are mostly too small, by up to about 0.3 eV in cubic III–V compounds, 0.5 in cubic II–VI ones and 0.9 in ZnO, so it can close a narrow gap that is really open. Real interfaces between families mix and dope each other, which is left out. Against the centre of the top levels in cells of 256 atoms, in r²SCAN without spin–orbit coupling, an alloy's valence edge was mostly within 0.04 eV, but up to 0.12 too low in alloys of very unlike anions, whose highest, partly localised level lay up to 0.18 above it. The small cell also mixes the valleys, so the conduction edge can lie 0.3 eV above the cell's lowest level, and is then uncertain by about 0.1.", "definition": "A barrier is the step in energy that a carrier meets in passing from the first layer into the second, as the mean of the superlattice's two interfaces. For electrons it is the second layer's conduction edge less the first's, and for holes the first layer's valence edge less the second's.", "barriers_eV": {"HSE06": {"electrons": 0.481, "holes": 3.105}, "HSE06 with spin–orbit coupling": {"electrons": 0.481, "holes": 3.148}}, "alignment_as_calculated": "of type I, with both carriers in the first layer, though its smaller barrier is near enough to zero for the method's error to change the type", "first_layer": {"material": "Ge", "cell": "four atoms", "unstrained_a_by_Vegards_law_A": 5.65, "mean_strain_in_plane_percent": 0.02, "strain_along_growth_axis_percent": 0.04, "mean_tensile_stress_in_plane_GPa": -0.0, "mean_bond_lengths_A": {"Ge–Ge": 2.447}, "band_gap_eV": {"HSE06": 0.806, "HSE06 with spin–orbit coupling": 0.711}, "HSE06_valleys_above_conduction_edge_eV": {"L": [0.0, 0.0, -0.0, -0.0], "Γ": [0.08], "Δ": [0.24, 0.24, 0.24], "X": [0.44, 0.44, 0.44]}, "r2SCAN_splitting_of_top_two_valence_bands_eV": 0.002, "structure_before_relaxing": {"cell_A": [[3.996, 0.0, 0.0], [0.0, 5.651, 0.0], [0.0, 0.0, 3.995]], "symbols": ["Ge", "Ge", "Ge", "Ge"], "positions_A": [[0.0, 0.0, 0.999], [0.0, 1.413, 2.996], [1.998, 2.826, 2.996], [1.998, 4.238, 0.999]]}, "structure_after_relaxing": {"cell_A": [[3.996, 0.0, 0.0], [0.0, 5.651, 0.0], [0.0, 0.0, 3.997]], "symbols": ["Ge", "Ge", "Ge", "Ge"], "positions_A": [[0.0, 0.0, 0.999], [-0.0, 1.413, 2.998], [1.998, 2.826, 2.998], [1.998, 4.238, 0.999]]}}, "second_layer": {"material": "MgS0.9375Se0.0625", "cell": "one special quasirandom structure of 32 atoms", "unstrained_a_by_Vegards_law_A": 5.665, "mean_strain_in_plane_percent": -0.25, "strain_along_growth_axis_percent": 0.27, "mean_tensile_stress_in_plane_GPa": -0.2, "mean_bond_lengths_A": {"Mg–S": 2.446, "Mg–Se": 2.533}, "band_gap_eV": {"HSE06": 4.392, "HSE06 with spin–orbit coupling": 4.34}, "HSE06_valleys_above_conduction_edge_eV": {"Γ": [0.0], "X": [0.32, 0.32, 0.31], "Δ": [0.52, 0.52, 0.51], "L": [1.73, 1.72, 1.7, 1.7]}, "splitting_of_top_two_valence_bands_from_its_parents_under_this_strain_eV": 0.018, "small_cells_own_highest_level_above_the_valence_edge_eV": 0.011, "structure_before_relaxing": {"cell_A": [[7.992, 0.0, 0.0], [0.0, 11.302, 0.0], [0.0, 0.0, 8.023]], "symbols": ["Mg", "S", "Mg", "S", "Mg", "S", "Mg", "S", "Mg", "S", "Mg", "S", "Mg", "S", "Mg", "S", "Mg", "S", "Mg", "S", "Mg", "S", "Mg", "S", "Mg", "S", "Mg", "S", "Mg", "S", "Mg", "Se"], "positions_A": [[0.0, 0.0, 1.003], [0.0, 1.413, 3.009], [1.998, 2.826, 3.009], [1.998, 4.238, 1.003], [0.0, 0.0, 5.015], [0.0, 1.413, 7.02], [1.998, 2.826, 7.02], [1.998, 4.238, 5.015], [0.0, 5.651, 1.003], [0.0, 7.064, 3.009], [1.998, 8.476, 3.009], [1.998, 9.889, 1.003], [0.0, 5.651, 5.015], [0.0, 7.064, 7.02], [1.998, 8.476, 7.02], [1.998, 9.889, 5.015], [3.996, 0.0, 1.003], [3.996, 1.413, 3.009], [5.994, 2.826, 3.009], [5.994, 4.238, 1.003], [3.996, 0.0, 5.015], [3.996, 1.413, 7.02], [5.994, 2.826, 7.02], [5.994, 4.238, 5.015], [3.996, 5.651, 1.003], [3.996, 7.064, 3.009], [5.994, 8.476, 3.009], [5.994, 9.889, 1.003], [3.996, 5.651, 5.015], [3.996, 7.064, 7.02], [5.994, 8.476, 7.02], [5.994, 9.889, 5.015]]}, "structure_after_relaxing": {"cell_A": [[7.992, 0.0, 0.0], [0.0, 11.302, 0.0], [0.0, 0.0, 8.033]], "symbols": ["Mg", "S", "Mg", "S", "Mg", "S", "Mg", "S", "Mg", "S", "Mg", "S", "Mg", "S", "Mg", "S", "Mg", "S", "Mg", "S", "Mg", "S", "Mg", "S", "Mg", "S", "Mg", "S", "Mg", "S", "Mg", "Se"], "positions_A": [[0.001, 0.023, 1.004], [0.013, 1.415, 3.022], [1.998, 2.842, 3.022], [1.998, 4.224, 1.013], [0.06, 0.034, 5.045], [0.006, 1.443, 7.039], [1.998, 2.856, 7.029], [1.997, 4.255, 5.018], [0.001, 5.619, 1.006], [0.015, 7.057, 2.981], [1.998, 8.502, 2.988], [1.998, 9.908, 0.991], [0.0, 5.675, 4.998], [0.013, 7.026, 7.043], [1.998, 8.457, 7.051], [1.999, 9.86, 5.033], [3.996, 0.024, 1.003], [3.983, 1.415, 3.021], [5.994, 2.808, 3.031], [5.993, 4.212, 1.013], [3.939, 0.034, 5.044], [3.99, 1.443, 7.038], [5.994, 2.852, 7.005], [5.993, 4.258, 5.005], [3.994, 5.619, 1.005], [3.98, 7.058, 2.98], [5.994, 8.437, 2.934], [5.994, 9.907, 0.995], [3.994, 5.676, 4.997], [3.983, 7.026, 7.043], [5.994, 8.403, 7.108], [5.995, 9.861, 5.031]]}}, "superlattice_before_relaxing": {"cell_A": [[7.992, 0.0, 0.0], [0.0, 11.302, 0.0], [0.0, 0.0, 32.054]], "symbols": ["Ge", "Ge", "Ge", "Ge", "Ge", "Ge", "Ge", "Ge", "Ge", "Ge", "Ge", "Ge", "Ge", "Ge", "Ge", "Ge", "Ge", "Ge", "Ge", "Ge", "Ge", "Ge", "Ge", "Ge", "Ge", "Ge", "Ge", "Ge", "Ge", "Ge", "Ge", "Ge", "Ge", "Ge", "Ge", "Ge", "Ge", "Ge", "Ge", "Ge", "Ge", "Ge", "Ge", "Ge", "Ge", "Ge", "Ge", "Ge", "Ge", "Ge", "Ge", "Ge", "Ge", "Ge", "Ge", "Ge", "Ge", "Ge", "Ge", "Ge", "Ge", "Ge", "Ge", "Ge", "Mg", "S", "Mg", "S", "Mg", "S", "Mg", "S", "Mg", "S", "Mg", "S", "Mg", "S", "Mg", "S", "Mg", "S", "Mg", "S", "Mg", "S", "Mg", "S", "Mg", "S", "Mg", "S", "Mg", "S", "Mg", "Se", "Mg", "S", "Mg", "S", "Mg", "S", "Mg", "S", "Mg", "S", "Mg", "S", "Mg", "S", "Mg", "S", "Mg", "S", "Mg", "S", "Mg", "S", "Mg", "S", "Mg", "S", "Mg", "S", "Mg", "S", "Mg", "Se"], "positions_A": [[0.0, 0.0, 0.999], [0.0, 1.413, 2.998], [1.998, 2.826, 2.998], [1.998, 4.238, 0.999], [0.0, 0.0, 4.996], [0.0, 1.413, 6.994], [1.998, 2.826, 6.994], [1.998, 4.238, 4.996], [0.0, 0.0, 8.993], [0.0, 1.413, 10.991], [1.998, 2.826, 10.991], [1.998, 4.238, 8.993], [0.0, 0.0, 12.99], [0.0, 1.413, 14.988], [1.998, 2.826, 14.988], [1.998, 4.238, 12.99], [0.0, 5.651, 0.999], [0.0, 7.064, 2.998], [1.998, 8.477, 2.998], [1.998, 9.889, 0.999], [0.0, 5.651, 4.996], [0.0, 7.064, 6.994], [1.998, 8.477, 6.994], [1.998, 9.889, 4.996], [0.0, 5.651, 8.993], [0.0, 7.064, 10.991], [1.998, 8.477, 10.991], [1.998, 9.889, 8.993], [0.0, 5.651, 12.99], [0.0, 7.064, 14.988], [1.998, 8.477, 14.988], [1.998, 9.889, 12.99], [3.996, 0.0, 0.999], [3.996, 1.413, 2.998], [5.994, 2.826, 2.998], [5.994, 4.238, 0.999], [3.996, 0.0, 4.996], [3.996, 1.413, 6.994], [5.994, 2.826, 6.994], [5.994, 4.238, 4.996], [3.996, 0.0, 8.993], [3.996, 1.413, 10.991], [5.994, 2.826, 10.991], [5.994, 4.238, 8.993], [3.996, 0.0, 12.99], [3.996, 1.413, 14.988], [5.994, 2.826, 14.988], [5.994, 4.238, 12.99], [3.996, 5.651, 0.999], [3.996, 7.064, 2.998], [5.994, 8.477, 2.998], [5.994, 9.889, 0.999], [3.996, 5.651, 4.996], [3.996, 7.064, 6.994], [5.994, 8.477, 6.994], [5.994, 9.889, 4.996], [3.996, 5.651, 8.993], [3.996, 7.064, 10.991], [5.994, 8.477, 10.991], [5.994, 9.889, 8.993], [3.996, 5.651, 12.99], [3.996, 7.064, 14.988], [5.994, 8.477, 14.988], [5.994, 9.889, 12.99], [0.001, 0.023, 16.991], [0.013, 1.415, 19.009], [1.998, 2.842, 19.009], [1.998, 4.224, 17.001], [0.06, 0.034, 21.032], [0.006, 1.443, 23.026], [1.998, 2.856, 23.017], [1.997, 4.255, 21.005], [0.001, 5.619, 16.993], [0.015, 7.057, 18.969], [1.998, 8.502, 18.975], [1.998, 9.908, 16.978], [0.0, 5.675, 20.985], [0.013, 7.026, 23.031], [1.998, 8.457, 23.038], [1.999, 9.86, 21.02], [3.996, 0.024, 16.99], [3.983, 1.415, 19.009], [5.994, 2.808, 19.018], [5.993, 4.212, 17.001], [3.939, 0.034, 21.032], [3.99, 1.443, 23.026], [5.994, 2.852, 22.993], [5.993, 4.258, 20.992], [3.994, 5.619, 16.993], [3.98, 7.058, 18.968], [5.994, 8.437, 18.921], [5.994, 9.907, 16.982], [3.994, 5.676, 20.984], [3.983, 7.026, 23.03], [5.994, 8.403, 23.095], [5.995, 9.861, 21.019], [0.001, 0.023, 25.025], [0.013, 1.415, 27.043], [1.998, 2.842, 27.043], [1.998, 4.224, 25.034], [0.06, 0.034, 29.066], [0.006, 1.443, 31.06], [1.998, 2.856, 31.05], [1.997, 4.255, 29.039], [0.001, 5.619, 25.027], [0.015, 7.057, 27.002], [1.998, 8.502, 27.009], [1.998, 9.908, 25.012], [0.0, 5.675, 29.018], [0.013, 7.026, 31.064], [1.998, 8.457, 31.072], [1.999, 9.86, 29.054], [3.996, 0.024, 25.024], [3.983, 1.415, 27.042], [5.994, 2.808, 27.052], [5.993, 4.212, 25.034], [3.939, 0.034, 29.065], [3.99, 1.443, 31.059], [5.994, 2.852, 31.026], [5.993, 4.258, 29.026], [3.994, 5.619, 25.026], [3.98, 7.058, 27.001], [5.994, 8.437, 26.954], [5.994, 9.907, 25.016], [3.994, 5.676, 29.017], [3.983, 7.026, 31.063], [5.994, 8.403, 31.129], [5.995, 9.861, 29.052]]}, "superlattice_after_relaxing": {"cell_A": [[7.992, 0.0, 0.0], [0.0, 11.302, 0.0], [0.0, 0.0, 32.054]], "symbols": ["Ge", "Ge", "Ge", "Ge", "Ge", "Ge", "Ge", "Ge", "Ge", "Ge", "Ge", "Ge", "Ge", "Ge", "Ge", "Ge", "Ge", "Ge", "Ge", "Ge", "Ge", "Ge", "Ge", "Ge", "Ge", "Ge", "Ge", "Ge", "Ge", "Ge", "Ge", "Ge", "Ge", "Ge", "Ge", "Ge", "Ge", "Ge", "Ge", "Ge", "Ge", "Ge", "Ge", "Ge", "Ge", "Ge", "Ge", "Ge", "Ge", "Ge", "Ge", "Ge", "Ge", "Ge", "Ge", "Ge", "Ge", "Ge", "Ge", "Ge", "Ge", "Ge", "Ge", "Ge", "Mg", "S", "Mg", "S", "Mg", "S", "Mg", "S", "Mg", "S", "Mg", "S", "Mg", "S", "Mg", "S", "Mg", "S", "Mg", "S", "Mg", "S", "Mg", "S", "Mg", "S", "Mg", "S", "Mg", "S", "Mg", "Se", "Mg", "S", "Mg", "S", "Mg", "S", "Mg", "S", "Mg", "S", "Mg", "S", "Mg", "S", "Mg", "S", "Mg", "S", "Mg", "S", "Mg", "S", "Mg", "S", "Mg", "S", "Mg", "S", "Mg", "S", "Mg", "Se"], "positions_A": [[0.002, 0.094, 1.11], [-0.001, 1.688, 2.982], [1.998, 3.097, 3.018], [1.998, 4.346, 0.928], [-0.0, 0.245, 4.975], [0.0, 1.662, 6.977], [1.998, 3.075, 7.017], [1.998, 4.486, 5.021], [-0.0, 0.249, 8.977], [0.0, 1.659, 10.975], [1.998, 3.072, 11.02], [1.998, 4.486, 9.017], [-0.0, 0.277, 12.984], [-0.001, 1.517, 15.084], [1.998, 2.908, 14.872], [1.998, 4.514, 13.012], [0.002, 5.737, 1.12], [-0.002, 7.345, 2.978], [1.998, 8.757, 3.003], [1.998, 10.001, 0.902], [-0.0, 5.9, 4.971], [0.0, 7.31, 6.977], [1.998, 8.724, 7.015], [1.998, 10.135, 5.017], [0.0, 5.898, 8.977], [0.0, 7.31, 10.973], [1.998, 8.723, 11.021], [1.998, 10.137, 9.016], [0.001, 5.928, 12.984], [-0.003, 7.176, 15.081], [1.998, 8.567, 14.883], [1.998, 10.166, 13.015], [3.994, 0.094, 1.11], [3.997, 1.688, 2.982], [5.994, 3.102, 3.008], [5.994, 4.346, 0.91], [3.996, 0.245, 4.975], [3.995, 1.662, 6.977], [5.994, 3.075, 7.015], [5.994, 4.486, 5.017], [3.996, 0.249, 8.977], [3.995, 1.659, 10.975], [5.994, 3.072, 11.022], [5.994, 4.485, 9.017], [3.996, 0.277, 12.984], [3.997, 1.517, 15.084], [5.994, 2.913, 14.88], [5.994, 4.516, 13.015], [3.994, 5.737, 1.12], [3.997, 7.345, 2.978], [5.994, 8.762, 3.018], [5.994, 10.003, 0.919], [3.996, 5.9, 4.971], [3.996, 7.31, 6.977], [5.994, 8.723, 7.02], [5.994, 10.136, 5.029], [3.996, 5.898, 8.977], [3.995, 7.31, 10.973], [5.994, 8.722, 11.018], [5.994, 10.137, 9.017], [3.995, 5.928, 12.984], [3.999, 7.176, 15.081], [5.994, 8.571, 14.867], [5.994, 10.168, 13.005], [0.002, -0.165, 17.067], [0.012, 1.213, 19.081], [1.998, 2.608, 18.998], [1.998, 4.044, 16.991], [0.06, -0.18, 21.062], [0.008, 1.21, 23.056], [1.998, 2.618, 23.008], [1.998, 4.011, 21.003], [0.003, 5.473, 17.043], [0.015, 6.812, 19.078], [1.998, 8.227, 19.008], [1.998, 9.694, 17.018], [-0.0, 5.416, 21.061], [0.013, 6.822, 23.052], [1.998, 8.25, 23.007], [1.998, 9.653, 21.003], [3.993, -0.165, 17.067], [3.984, 1.213, 19.081], [5.994, 2.584, 19.013], [5.994, 4.04, 17.01], [3.937, -0.18, 21.062], [3.988, 1.21, 23.056], [5.994, 2.605, 23.003], [5.994, 4.01, 21.005], [3.993, 5.473, 17.043], [3.981, 6.812, 19.078], [5.994, 8.163, 18.918], [5.994, 9.698, 16.989], [3.996, 5.416, 21.061], [3.983, 6.822, 23.052], [5.994, 8.201, 23.052], [5.994, 9.652, 20.975], [0.002, -0.223, 25.033], [0.008, 1.199, 27.024], [1.998, 2.605, 26.974], [1.998, 4.012, 24.996], [0.059, -0.192, 29.034], [0.009, 1.242, 31.042], [1.998, 2.685, 30.994], [1.998, 4.015, 28.949], [0.006, 5.407, 25.033], [0.013, 6.814, 27.022], [1.998, 8.243, 26.968], [1.998, 9.669, 24.991], [0.0, 5.404, 29.024], [0.016, 6.849, 31.039], [1.998, 8.314, 30.98], [1.998, 9.659, 28.942], [3.994, -0.223, 25.033], [3.988, 1.199, 27.024], [5.994, 2.592, 26.978], [5.994, 4.013, 24.996], [3.938, -0.192, 29.034], [3.987, 1.242, 31.042], [5.994, 2.667, 30.979], [5.994, 4.015, 28.944], [3.99, 5.407, 25.033], [3.983, 6.814, 27.022], [5.994, 8.188, 26.916], [5.994, 9.671, 24.989], [3.996, 5.404, 29.024], [3.98, 6.849, 31.039], [5.994, 8.247, 31.066], [5.994, 9.654, 28.962]]}, "run_times": ["r²SCAN+rVV10 relaxation of a strained layer in VASP, 2 runs (4 to 32 atoms): 121 to 6,221 s each on 16 vCPUs (AMD EPYC).", "r²SCAN and HSE06 levels of a strained layer in VASP, 2 runs (4 to 32 atoms): 413 to 1,231 s each on 16 vCPUs (AMD EPYC, Intel Xeon).", "r²SCAN levels of a strained layer, without and with spin–orbit coupling, in VASP, 2 runs (4 to 32 atoms): 45 to 471 s each on 16 vCPUs (AMD EPYC, Intel Xeon).", "r²SCAN relaxation of the superlattice in VASP (128 atoms): 2,159 s on 60 vCPUs (Intel Xeon)."]}